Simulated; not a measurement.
{"formula": "CaZn5", "space_group": "P6/mmm", "property": "electron–phonon coupling and superconductivity", "method": {"name": "Harmonic phonons and their coupling to the electrons by linear response in r²SCAN, without spin–orbit coupling, and then the isotropic Eliashberg equations, with an assumed μ* of 0.13, the conventional value (arXiv:cond-mat/9604124), which we take at the phonons' root mean square energy", "program": "dft", "known_error": "In our tests on 39 superconductors it gave 0.3 to 5.5 times the measured transition temperature, and typically 1.3 times, on 20 its λ was typically 1.5 times the value inferred from experiment, and a few metals that hardly superconduct, or don't, got transitions of up to 12 K."}, "notes": ["The mesh of phonons stands for a supercell 13 Å wide. The electrons' smearing of 0.4 eV, with which the phonons were calculated, can hide a weak charge-density wave. For the sums over the Fermi surface, the phonons and their coupling were interpolated onto a much denser mesh.", "Our own script gets the gap at 0 K, which is Δ and not 2Δ, from the isotropic transition by Mitrović's fit, the coherence length from that gap, and the penetration depth from λ and the plasma energy, as means over directions for a crystal without defects."], "caution": "Some of these results are doubtful; see the notes after them.", "values": {"electron_phonon_coupling_lambda": 0.44, "lambda_by_the_element_that_moves": {"Ca": 0.05, "Zn": 0.39}, "three_lowest_branches_share_of_lambda_percent": 31, "most_strongly_coupled_share_of_the_zone_that_gives_half_of_lambda_percent": 46, "superconducting_temperature_K": 0.45, "superconducting_temperature_at_other_mu_star_K": {"0.10": 0.92, "0.16": 0.18}, "superconducting_temperature_anisotropic_K": 0.49, "superconducting_temperature_by_mcmillans_formula_K": 0.51, "superconducting_temperature_by_allen_and_dynes_formula_K": 0.52, "superconducting_gap_meV": 0.069, "london_penetration_depth_nm": 38, "coherence_length_nm": 1900, "sommerfeld_coefficient_with_phonon_enhancement_mJ_per_K2_per_mol_of_formula_units": 6.2, "states_of_both_spins_at_fermi_level_per_eV_per_atom": 0.31, "plasma_energy_eV": 6.3, "root_mean_square_fermi_speed_1e6_m_per_s": 0.92, "coupling_weighted_logarithmic_mean_phonon_energy_meV": 13, "coupling_weighted_root_mean_square_phonon_energy_meV": 15, "lambda_times_mean_square_phonon_energy_meV2": 99, "phonon_energy_below_which_half_of_lambda_lies_meV": 12, "highest_phonon_energy_meV": 32}, "structure": {"cell": {"a": 5.317, "c": 4.169}, "sites": [["Ca", "1a", 0, 0, 0], ["Zn", "2c", "1/3", "2/3", 0], ["Zn", "3g", 0.5, 0, 0.5]], "relaxed_in": "r²SCAN", "starting_structure": "a calculated one from the Materials Project"}, "ground_state": {"method": "r²SCAN", "program": "dft", "energy_above_hull_meV_per_atom": 0, "magnetic_order": "none"}, "notes_on_the_results": {"notes": ["The anisotropic transition temperature is from equations that let the gap vary over the Fermi surface, and follow the density of states away from the Fermi level. At a quarter of that temperature, the middle 90% of the states at the Fermi level have gaps of 0.058 to 0.089 meV, a spread of 42% of their mean. With a transition under 1 K, that spread is unsure, and isn't among the values.", "With an eighth of the points on the mesh for the Fermi surface, λ comes out 5% lower, and the transition 0.1 K lower. The full mesh's density of states is within 3% of the converged one. The phonons' own mesh wasn't refined. The phonons were calculated directly at none of the wavevectors that would double the primitive cell, so an instability there could be missed."]}, "run_times": {"this_property": ["r²SCAN single point, 2 runs (6 atoms): 8 s (150 k-points) and 13 s (1,200 k-points) on 4 vCPUs (AMD EPYC).", "r²SCAN relaxation (6 atoms, 441 k-points, 2 steps): 5 s on 4 vCPUs (AMD EPYC).", "r²SCAN DFPT electron–phonon coupling with its ground state, Boltzmann resistivity and Eliashberg equations (6 atoms, 9×9×9 k-mesh, 3×3×3 q-mesh, 20×20×20 fine k- and q-mesh): 61 min on 60 vCPUs (Intel Xeon).", "Together these used 61 vCPU-hours."]}}